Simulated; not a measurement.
{"formula": "DyPt2Ge2", "space_group": "I4/mmm", "property": "optical response and colour of a metal", "method": {"name": "r²SCAN", "program": "our DFT code", "known_error": "In our tests on 21 metals, its reflectance near 633 nm missed the measured one by 4 percentage points in the median, but by 19 to 28 in copper, TiN and AuAl₂, and in an earlier test by 38 in VN."}, "notes": ["The spectrum is that of independent particles, without local fields or spin–orbit coupling. The free electrons' damping isn't calculated, but taken as 0.1 eV. The transitions between bands are smeared by 0.1 eV, and their lifetimes, which would smooth peaks and dips, are left out.", "A reflectance is a flat surface's at normal incidence, and the colour is that of its mirror reflection in daylight. They and ε are means over polarisations. The film is free-standing and has that mean ε, and the sunlight is AM1.5G. The sphere is far smaller than the wavelength, and a value for a range is a mean over photon energy.", "The 4f electrons of Dy are held in the core, so every transition from or to them is missing.", "The lowest plasmon is taken as the first energy at which ε₁ rises through zero with an ε₂ under 2, or under 5 if that zero is sharp. The strongest peak of energy loss can lie far higher. Over 8 eV ε₁ often grazes zero, so the plasmon can be many eV wide, and another zero could have counted. Its energy hasn't been tested against measurement.", "The remaining notes are on the crystal's structure and ground state.", "A real form can lie above another if it is made at high pressure or temperature. DFT can also misrank two forms, as r²SCAN puts rutile above anatase, and hcp Co above bcc.", "Dy is calculated as trivalent, with its 4f electrons held in the core, so their moment and levels are left out. Its PAW file is pslibrary's, regenerated with an added f projector that was set by agreement with VASP.", "The ground state's values with spin–orbit coupling are our DFT code's without it, plus the changes that VASP finds in r²SCAN, since our DFT code can't add it with our PAW files that hold 4f electrons in the core."], "values": {"unscreened_plasma_energy_of_free_electrons_eV": 5.33, "least_unscreened_plasma_energy_over_polarisations_eV": 4.91, "polarisation_of_plasmon_and_onset": "along c", "lowest_plasmon_eV": 14.87, "interband_onset_eV": null, "reflectance_percent": {"450 nm": 40, "550 nm": 48, "633 nm": 52, "650 nm": 55}, "permittivity_at_633_nm": {"ε1": -3.4, "ε2": 9.8}, "interband_ε2": {"0.5 eV": 43, "0.75 eV": 39, "1 eV": 28, "1.25 eV": 21, "1.5 eV": 15, "2 eV": 9.2, "3 eV": 10, "5 eV": 8.7}, "plasmonic_quality_−ε1/ε2_at_633_nm": 0.35, "colour_CIELAB": {"L*": 74, "a*": 1, "b*": 8, "C*": 8}, "sunlight_absorbed_by_an_opaque_piece_percent": 41, "daylight_through_a_10_nm_film_percent": 40, "width_of_hyperbolic_range_eV": 0.0, "absorption_of_a_small_sphere_in_water_um2_per_um3": {"400 to 700 nm": 23, "700 to 1350 nm": 6.0}, "mean_interband_ε2_from_800_to_2500_nm": 29}, "structure": {"cell": {"a": 4.33, "c": 9.825}, "sites": [["Dy", "2a", 0, 0, 0], ["Pt", "4d", 0, 0.5, 0.25], ["Ge", "4e", 0, 0, 0.3766]], "relaxed_in": "r²SCAN", "starting_structure": "a calculated one from the Materials Project"}, "ground_state": {"method": "r²SCAN", "program": "our DFT code", "energy_above_hull_meV_per_atom": 89, "magnetic_order_without_4f_moments": "none"}, "notes_on_the_results": {"notes": ["The free electrons' plasma energy is 5.33 eV (4.9 across c and 6.1 along c). The plasmon is given for light polarised along c, where the crystal conducts best. That polarisation's ε₁ first rises through zero at 2.80 eV, but with an ε₂ of 5.6 that is too damped to count as a plasmon. The lowest zero that is sharp, or has little loss, is the plasmon at 14.87 eV.", "For light polarised along c, the ε₂ of the transitions between bands is already over 1 at 0.3 eV, the lowest energy that is looked at, so no onset is given. A clear window, in which it stays under 1 just above the plasmon, is looked for only where the plasmon lies under 5 eV.", "At 633 nm, by axis, ε is −0.78 + 10i across c and −8.7 + 8.5i along c. Depending on the polarisation, it reflects 45% across c and 67% along c, a contrast of 22 points.", "The absorption of a small sphere of it in water has no strong, clear peak between 0.5 and 5 eV, but rises to 47 μm² per μm³ by 5 eV. The sphere's plasmon needs ε₁ near −3.5 and a small ε₂.", "From 1.99 eV to 2.79 eV, ε₁ is negative for one polarisation and positive for another, and that is the widest of several such stretches. But to count as hyperbolic it has to be larger in size than ε₂ in both, and no such range is 0.05 eV wide. Within that stretch it comes nearest at 2.20 eV, where ε is 3.3 + 12i across c and −5.8 + 6.5i along c.", "The remaining notes are on the crystal's structure and ground state.", "The crystal lies 89 meV per atom above another structure of this formula, one built by analogy with a form of LaPt₂Ge₂, in space group P2_1/c."]}, "run_times": {"this_property": ["Our DFT code, r²SCAN single point with independent-particle optics (5 atoms, 600 k-points, 82 bands, k·p interpolation between the k-points): 45 s on 4 vCPUs (AMD EPYC)."]}}